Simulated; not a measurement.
{"formula": "BaMgF4", "space_group": "Cmc2_1", "property": "point defect", "of": {"defect": "Al on Mg's site"}, "method": {"name": "r²SCAN supercell at one k-point, searched from several starting structures in PBEsol, corrected for its size, and set against HSE06's band edges", "program": "VASP 6.6.1, with our DFT code for the band edges and the permittivity, and pydefect 0.10.1 for the correction", "known_error": "Twenty donors' levels were 0.15 eV from measured ones on average, but the seven deeper than 0.1 eV were 0.4 off and the worst 1.4; formation energies were 0.5 eV off for Schottky and Frenkel pairs, nearly all in halides, and a like calculation of neutral oxygen vacancies was 0.8 eV off."}, "notes": ["Charges from +1 to −1 were calculated, in a supercell of 48 atoms whose images lie 9.5 Å apart. There, at one mean-value k-point, away from Γ, VASP relaxed twelve defect structures with PBEsol, and then, with r²SCAN, the best at each charge that the defect held. A relaxation stops, often at its first step in the second functional, once it is predicted to gain under 4 meV more in the first or 8 meV in the second, and that gain is counted. One that runs out of steps may have up to 50 meV left. The size correction (after Kumagai and Oba) uses a static permittivity of 8.0 to 15.4 by axis.", "Only the nearest neighbours are listed, so longer bonds may be left out.", "The remaining notes are on the crystal's structure and ground state.", "The gap of a halide in r²SCAN is typically 25 to 35% too narrow, by our tests."], "caution": "Some of these results are doubtful; see the notes after them.", "values": {"stable_charges": null, "transition_levels": null, "formation_energy_with_fermi_level_at_valence_band_top_eV": null, "formation_energy_with_fermi_level_in_mid_gap_eV": null}, "structure": {"cell": {"a": 4.124, "b": 14.477, "c": 5.819}, "sites": [["Ba", "4a", 0, 0.148, 0], ["Mg", "4a", 0, 0.4141, 0.0366], ["F", "4a", 0, 0.079, 0.5453], ["F", "4a", 0, 0.3039, 0.2337], ["F", "4a", 0, 0.333, 0.772], ["F", "4a", 0, 0.4753, 0.3462]], "relaxed_in": "r²SCAN", "starting_structure": "a measured one from the Crystallography Open Database"}, "ground_state": {"method": "r²SCAN", "program": "our DFT code", "energy_above_hull_meV_per_atom": 4, "magnetic_order": "none"}, "notes_on_the_results": {"notes": ["The band edges are HSE06's, by our DFT code, 9.3 eV apart. Aligned by the mean electrostatic potential, HSE06's valence-band top lies 1.07 eV below r²SCAN's, and its conduction-band bottom 0.29 eV above r²SCAN's, whose gap is 7.95 eV with the supercell's settings. Unless it is said below, a deep level stays put while those edges move, so its depth changes by that edge's shift.", "The defect's levels aren't settled, since at a charge of −1 the whole cell rearranged. Started from the same rearrangement, the perfect supercell gains nothing that matters in PBEsol, so the rearrangement is the defect's own, and reaches too far for this cell.", "The study goes on without counting those runs of the defect, so none of the numbers below is settled. As the Fermi level rises through the gap, the defect's charge goes from +1 to 0, then −1. (+1/0) lies 8.09 eV above the valence-band top and 1.23 eV below the conduction-band bottom: its electron traps itself on a single Al (one with 6 F neighbours). That comes from the closed shell's own orbital, counted from the band edge, which avoids the self-interaction that spreads such a carrier. This level moves with that edge, so HSE06's shift is no part of its depth. In our tests an electron that spreads this far over its neighbours came out up to 1 eV deeper than in HSE06, where that charge often wasn't stable. (0/−1) isn't settled: it comes out 8.84 eV above the valence-band top and 0.48 eV below the conduction-band bottom, but would move towards the trapped electron's level by as much as that one is too deep. The crossing (+1/−1) doesn't depend on that, and lies 8.46 eV above the valence-band top. A missing state could only deepen the donor level.", "At a charge of +1, it has 6 F at 1.77 to 1.87 Å, where Mg had 6 F at 1.94 to 2.07 Å. At a charge of −1, it has 4 F at 1.87 to 2.00 Å, where Mg had 6 F at 1.94 to 2.07 Å (of which 2 F are now 2.67 to 2.96 Å away), and lies 0.4 Å off the site, and 2 F atoms have moved 1.0 to 1.2 Å off their sites. At a charge of 0 the defect has the trapped electron. 40% of its orbital is on one Al, with 38% in all on four F nearby. The Al's 6 bonds to F, of 1.77 to 1.87 Å, lengthen by between 0.03 and 0.95 Å. The Al moves 0.24 Å relative to those neighbours.", "Formation energy, not settled: −1.80 eV with the Fermi level in mid-gap (−6.46 eV at the valence-band top and 1.15 eV at the conduction-band bottom), under the conditions of growth that favour the defect most, with chemical potentials, counted from the elements at 0 K, of 0.00 eV for Al and −0.85 eV for Mg, in equilibrium with elemental Al, solid BaF₂ from the Materials Project, solid Ba₂Mg₃F₁₀ from the Materials Project and solid Ba₃Al₂F₁₂ from the Materials Project. Where the energy is below zero, the defect would form until it had moved the Fermi level. These energies put the crystal 4 meV per atom above its competing phases of other formulas, which is within the functional's error, so it is taken as level with them, which narrows the chemical potentials' range or fixes them.", "At a charge of 0 the defect can capture a hole from the valence-band top, which frees 8.09 eV. Its luminescence isn't settled, since its levels aren't, so these numbers are only for information. The atoms then move, by 6.8 amu^½ Å in mass-weighted distance, and give 3.70 eV to phonons, so the emission peaks at 4.39 eV. Of that relaxation, 0.86 eV is the correction for the cell's size, mostly for the ions' polarisation beyond it. The motion and its forces are only those within the cell. By the forces that set off that motion, the phonons' mean energy is 39 meV, and so the Huang–Rhys factor is 95. That makes the band 0.89 eV wide at half its height in the cold, and 1.12 eV at 300 K. The two states' parabolas cross 1.3 eV up, which is the classical barrier to capture without light. Any error in HSE06's gap passes into these energies.", "At a charge of −1 at least one starting structure didn't settle, or rearranged the whole cell, and is left out.", "These further numbers aren't settled. Another state at a charge of −1 isn't counted, since the whole cell rearranged. If it is counted, then by r²SCAN's own states, at +1, 0 and −1, without the trapped one, (+1/−1) lies 1.01 eV below the conduction-band bottom."]}, "run_times": {"this_property": ["Our DFT code, r²SCAN single point (12 atoms, 48 k-points): 9 s on 4 vCPUs (AMD EPYC).", "Our DFT code, HSE06 single point with band energies (12 atoms, 36 k-points, bands at 3 k-points): 46 s on 16 vCPUs (AMD EPYC).", "Our DFT code, r²SCAN single point with band energies (12 atoms, 135 k-points, bands at 4 k-points): 18 s on 4 vCPUs (AMD EPYC).", "Our DFT code, r²SCAN DFPT Γ-point phonons, permittivity and Born charges with their ground state (12 atoms, 48 k-points, further k-points of its own for the field's response): 18 s on 16 vCPUs (AMD EPYC).", "pydefect, finite-size charge corrections, 18 runs: 2 to 4 s each on 4 vCPUs (AMD EPYC), summing to 47 s.", "Its runs, timed or not, include those on the perfect crystal, and any on an element, but not those behind its hull of competing phases."]}}